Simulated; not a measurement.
{"formula": "Sr2Fe2O5", "space_group": "Ima2", "property": "surface energy and band edges", "of": {"face": "(1 0 1)", "terminations": ["Fe, with SrO2 at 0.63 Å beneath it as cut", "Sr, with O at 0.26 Å beneath it as cut"]}, "method": {"name": "r²SCAN+U (U = 2.5 eV on Fe) on a slab, with HSE06 for the band edges that are marked so", "program": "dft"}, "notes": ["The cut breaks 17.1 Sr–O (2.58 to 2.92 Å) and 8.5 Fe–O (1.90 to 2.18 Å) bonds per nm², for the two new faces together.", "The slab's two sides differ, so its energy and stress are their means, and any pair of numbers is in the order of the terminations.", "With a U, the d or f electrons at a face may have several states, and no other was sought.", "The slab is bare and stoichiometric. A learned potential (PET-OMat) chose its cut and starting positions, from which r²SCAN+U relaxed it, with its middle held.", "The remaining notes are on the crystal's structure and ground state.", "In our tests on oxides, the gap in r²SCAN with a U missed measured ones by 0.5 eV on average, and was about as often too wide as too narrow.", "r²SCAN+U can choose the wrong magnetic order, or give one to a crystal that really has none."], "caution": "Some of these results are doubtful; see the notes after them.", "structure": {"cell": {"a": 15.473, "b": 5.708, "c": 5.543}, "sites": [["Sr", "8c", 0.1087, 0.017, 0], ["Fe", "4a", 0, 0, 0.4953], ["Fe", "4b", 0.25, 0.5683, 0.0356], ["O", "4b", 0.25, 0.6408, 0.3698], ["O", "8c", 0.0086, 0.7474, 0.2468], ["O", "8c", 0.1397, 0.0514, 0.4808]], "relaxed_in": "r²SCAN+U (U = 2.5 eV on Fe)", "starting_structure": "a calculated one from the Materials Project", "slab": {"atoms": 108, "thickness_A": 15.7, "surface_cell": {"a": 5.71, "b": 16.44, "gamma": 90.0}}}, "values": {"mean_surface_energy_J_per_m2": null, "ionisation_energy_eV": null, "electron_affinity_eV": null}, "ground_state": {"method": "r²SCAN+U", "program": "dft", "energy_above_hull_meV_per_atom": 0, "magnetic_order": "antiferromagnetic"}, "notes_on_the_results": {"notes": ["The slab, or the cell that it's set against, may not have kept the crystal's state of spins and orbitals, since the slab has under a quarter of that cell's gap. So its figures are unreliable, and none is given as a value."], "on_the_method": {"known_error": "None applies, since it gives no value."}}, "run_times": {"this_property": ["The learned potential PET-OMat, first guess at the structure, which DFT may not use (36 atoms): 13 s on 4 vCPUs (AMD EPYC).", "The learned potential PET-OMat, screening and relaxations of candidate slabs, 5 runs: from 1.9 min (at most 96 atoms, 1 face) to 9.8 min (at most 200 atoms, 7 faces) on 16 vCPUs (AMD EPYC), summing to 19 min.", "r²SCAN+U single point, 22 runs (spin-polarised): from 27 s (36 atoms, 32 k-points) to 35 min (108 atoms, 40 k-points, cell with vacuum) on 16 vCPUs, summing to 2.9 h.", "r²SCAN+U single point, 2 runs (108 atoms, 40 k-points, spin-polarised, cell with vacuum): 25 to 34 min each on 32 vCPUs (AMD EPYC).", "r²SCAN+U relaxation in a fixed cell, 8 runs (spin-polarised, cell with vacuum): from 73 s (72 atoms, 3 k-points, 6 steps) to 30 min (108 atoms, 8 k-points, 11 steps) on 16 vCPUs (AMD EPYC), summing to 70 min.", "HSE06 single point with band energies (36 atoms, 18 k-points, bands at 3 k-points, spin-polarised): 85 s on 32 vCPUs (AMD EPYC).", "r²SCAN+U single point with band energies, 2 runs (spin-polarised): 22 s (36 atoms, 18 k-points, bands at 1 k-point) and 13 min (108 atoms, 8 k-points, bands at 22 k-points, cell with vacuum) on 16 vCPUs (AMD EPYC).", "HSE06 single point, 2 runs (72 atoms, spin-polarised, cell with vacuum): 5.7 min (3 k-points) and 26 min (8 k-points) on 16 vCPUs (AMD EPYC).", "HSE06 single point (36 atoms, 16 k-points, spin-polarised, cell with vacuum): 2.7 h on 16 vCPUs (AMD EPYC).", "Together these used 158 vCPU-hours.", "These runs were for 5 cuts of its faces together."]}}